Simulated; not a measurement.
{"formula": "YPO4", "space_group": "I4_1/amd", "property": "relaxed structure and ground state", "method": {"name": "PBEsol", "program": "dft", "in_general": "The crystal is relaxed with density functional theory in a plane-wave PAW code, using PBEsol, a GGA functional, with spin. DFT starts from a learned potential's guess (PET-MAD or PET-OMat) where that lies near the starting structure, and from the starting structure too where the guess goes far. A few collinear magnetic orders are tried wherever a moment survives, and the relaxation keeps the starting symmetry unless such an order lowers it. All this is at 0 K, for perfectly ordered crystals, without zero-point energy, spin–orbit coupling, a Hubbard U or long-range dispersion forces."}, "values": {"volume_Å3_per_atom": 11.87, "density_g_per_cm3": 4.29, "formation_energy_eV_per_atom": -3.124, "band_gap_eV": 5.96, "least_direct_gap_eV": 6.07, "magnetic_order": "none"}, "structure": {"origin_choice": 2, "cell": {"a": 6.891, "c": 6.002}, "sites": [["Y", "4a", 0, 0.75, 0.125], ["P", "4b", 0, 0.25, 0.375], ["O", "16h", 0, 0.0745, 0.2138]], "relaxed_in": "PBEsol", "starting_structure": "a measured one from the Crystallography Open Database", "before_relaxation": {"space_group": "I4_1/amd", "origin_choice": 2, "cell": {"a": 6.882, "c": 6.018}, "sites": [["Y", "4a", 0, 0.75, 0.125], ["P", "4b", 0, 0.25, 0.375], ["O", "16h", 0, 0.0749, 0.2147]]}}, "measured": ["Measured at an unlisted temperature: a = 6.882 Å and c = 6.018 Å (Milligan et al., Inorganica Chimica Acta 60, 39, 1982; COD 1530427). The relaxed volume is the same. In the measured cell, the relaxed fractional coordinates put every atom within 0.01 Å of its measured place."], "notes_on_the_results": {"notes": ["Relaxed YPO₄: space group I4_1/amd, 12 atoms in the primitive cell, 11.87 Å³ per atom, 4.29 g/cm³", "Neighbours: Y has 8 O (4 at 2.30 and 4 at 2.37 Å) [distorted YO₈ triangular dodecahedron]. P has 4 O at 1.55 Å. O has 1 P at 1.55 Å and 2 Y at 2.30 and 2.37 Å. The shortest Y–Y distance is 3.76 Å.", "Formation energy: −3.124 eV per atom, from hcp Y (space group P6_3/mmc), black P (space group Cmce; measured enthalpies usually start from red P or else from white P, which lies higher) and O₂ molecules.", "Magnetism: no moments survive from a start with parallel spins.", "Band gap (PBEsol): 5.96 eV, indirect, from Γ to a point near k = (0.36, 0.36, 0). The least direct gap is 6.07 eV, at Γ. Here k is in the reciprocal axes of the conventional cell."]}, "run_times": {"this_calculation": ["PBEsol single point, 2 runs (12 atoms): 5 s (4×4×4 k-mesh, spin-polarised) and 5 s (256 k-points) on 4 vCPUs (AMD EPYC).", "PBEsol relaxation (12 atoms, 4×4×4 k-mesh, 6 steps): 7 s on 4 vCPUs (AMD EPYC).", "PBEsol single point with band energies, 3 runs (12 atoms, 4×4×4 k-mesh): from 4 s (bands at 10 k-points) to 7 s (bands at 61 k-points) on 4 vCPUs (AMD EPYC), summing to 16 s.", "Together these used 2.2 vCPU-minutes."]}}